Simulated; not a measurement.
{"conductor": "Ru (hcp)", "boundary": "(31-42) twin boundary", "disorientation_deg": 44, "series": ["The resistance of grain boundaries in Ru (hcp): twins by 180° about the boundary's normal", "The resistance of the (31-42) twin boundary in hcp conductors"], "method": "Landauer transmission at zero bias between two semi-infinite perfect crystals, from plane-wave PAW DFT in our DFT code, in r²SCAN, PBEsol and LAK (the meta-GGA of Lebeda, Aschebrock and Kümmel), all on one structure. The junction's potential comes from a slab of 156 atoms, with about 15 Å or more of each crystal, k-points that span 38 Å or more, a Gaussian smearing of 0.1 eV and no search for lower electronic states. The program then solved that slab again with Fermi–Dirac occupations at 300 K, on k-points that it chose for an error of 1% in the resistance (288 inequivalent ones in r²SCAN, where the table of runs counts the first run's). Each crystal's potential comes from a bulk run of its own. The plane waves fade out smoothly around 450 eV in r²SCAN, 360 eV in PBEsol and 570 eV in LAK. The conductance per area, G, is averaged over the electrons' energies at 300 K, with the atoms at rest, and is summed over 436 inequivalent k-points in r²SCAN, which the program refined. With G₁ and G₂ the perfect crystals' ballistic conductances, the specific resistance is 1/G − (1/G₁ + 1/G₂)/2, a formula that takes the arriving electrons' directions to be randomised. 1 fΩ m² is 10⁻¹⁵ Ω m².", "structure_found_by": "The clean boundary is flat, ordered and at 0 K. 576 trials on interatomic potentials, ranked by the learned potential PET-MAD, proposed its forms. r²SCAN relaxed the best in a periodic bicrystal, whose boundaries are about 12 Å apart, and this is the lowest that ended soundly, or the simplest that ties with it. It was then set between two perfect crystals at r²SCAN's lattice, which were held at the offset of that bicrystal's grains, and r²SCAN relaxed the 19 Å between them again, in a slab with about 7 Å or more of each.", "tests": "On 15 ordered grain boundaries in 11 conductors, 25 Å of each crystal in the slab changed the resistance by at most 0.5%. Relaxing a region about 10 Å thicker around each of those boundaries changed its resistance by at most 2%. As a second code, SIESTA with TBtrans repeated 200 of our smaller ordered boundaries in PBEsol, on the same structures and by the same formula. Of those, 95 had a guest, and 183 were drawn at random. It gave no result on 2 more. Our DFT code's whole resistance differed from SIESTA's by a median 1.3%, and by at most 20%.", "lab_check": "This method missed its lab check. As a share of what measured polycrystals show for each boundary crossed, which is itself uncertain by up to twofold, the median resistance of clean coincidence boundaries was about 90% in Al, 20% in Cu and 20% in Ni. Against less certain measurements it was about 50% in Au and 80% in Mo. Aluminium's coherent twin resisted 9 times as much as in its one measurement, in each of two programs. Earlier studies by this method missed too, as real boundaries in bulk metals resisted more than the calculated ones.", "results": {"r²SCAN": {"specific_resistance_fOhm_m2": 0.841, "conductance_per_fOhm_m2": 0.672, "perfect_crystal's_ballistic_conductance_per_fOhm_m2": 1.54, "percent_of_channels_reflected": 56.5, "program's_estimate_of_the_k_sum's_error_in_the_conductance_percent": 0.8}, "PBEsol": {"specific_resistance_fOhm_m2": 0.844, "conductance_per_fOhm_m2": 0.6694, "perfect_crystal's_ballistic_conductance_per_fOhm_m2": 1.54, "percent_of_channels_reflected": 56.5, "program's_estimate_of_the_k_sum's_error_in_the_conductance_percent": 0.8}, "LAK": {"specific_resistance_fOhm_m2": 0.847, "conductance_per_fOhm_m2": 0.67, "perfect_crystal's_ballistic_conductance_per_fOhm_m2": 1.55, "percent_of_channels_reflected": 56.7, "program's_estimate_of_the_k_sum's_error_in_the_conductance_percent": 0.8}}, "range_across_methods_as_percent_of_their_mean": 0.7, "resistivity_that_one_such_boundary_across_a_line_every_10_nm_would_add_uOhm_cm": {"r²SCAN": 8.41, "PBEsol": 8.44, "LAK": 8.47}, "copper_calculated_likewise": {"boundary": "Σ5 (210)[001] symmetric tilt boundary", "specific_resistance_fOhm_m2": {"r²SCAN": 0.142, "PBEsol": 0.14, "LAK": 0.146}, "this_boundary's_over_that": {"r²SCAN": 5.9, "PBEsol": 6.0, "LAK": 5.8}}, "the_boundary": {"about": "In r²SCAN, for the clean boundary in the periodic bicrystal. A bond joins atoms within 3.24 Å. An atom is disturbed if its neighbours lie, as a root mean square, over a tenth of the shortest bond from their places in either grain.", "lattice_constants_A": [2.704, 2.704, 4.262], "energy_J_m2": 2.059, "excess_volume_A3_per_A2": 0.3, "repeat's_area_A2": 43.4, "the_boundary's_plane_is": "no mirror or glide plane", "disturbed_atoms_per_nm2": 39.1, "net_bonds_missing_per_nm2": 13.8, "shortest_distances_A": {"bicrystal": {"Ru–Ru": 2.36}, "bulk": {"Ru–Ru": 2.64}}}, "its_electrons": {"method": "r²SCAN", "percent_reflected_at_0.15_eV_below_the_Fermi_level_at_it_and_0.15_eV_above": [56, 57, 56], "least_and_most_Bader_charge_e": {"between_the_crystals": {"Ru": [-0.05, 0.03]}, "in_the_lower_crystal": {"Ru": 0.0}}}, "structure": {"repeat_in_the_plane_A": [[6.3328, 0.0, 0.0], [-0.5952, 6.8602, 0.0]], "lower_crystal": {"fills_the_heights_below_A": 2.939, "vectors_A": [[6.3328, 0.0, 0.0], [-0.5952, 6.8602, 0.0], [-1.732, 1.9815, 0.6213]], "atoms_A": [["Ru", 3.079, 6.133, 6.149], ["Ru", 2.8, 3.719, 7.185]]}, "atoms_between_A": [["Ru", 4.814, 3.086, 3.042], ["Ru", 5.667, 5.549, 3.455], ["Ru", 3.077, 5.069, 3.669], ["Ru", 4.531, 0.674, 4.084], ["Ru", 1.942, 0.189, 4.283], ["Ru", 2.799, 2.654, 4.689], ["Ru", 0.214, 2.174, 4.909], ["Ru", 1.068, 4.638, 5.341], ["Ru", 4.808, 4.145, 5.519], ["Ru", 5.667, 6.616, 5.919], ["Ru", 3.082, 6.138, 6.163], ["Ru", 4.532, 1.746, 6.583], ["Ru", 1.94, 1.25, 6.741], ["Ru", 2.798, 3.706, 7.171], ["Ru", 0.217, 3.249, 7.423], ["Ru", 1.073, 5.725, 7.851], ["Ru", 4.814, 5.185, 7.962], ["Ru", -0.069, 0.816, 8.376], ["Ru", 3.685, 0.354, 8.669], ["Ru", 4.544, 2.816, 9.145], ["Ru", 1.96, 2.249, 9.236], ["Ru", 2.802, 4.787, 9.605], ["Ru", 0.211, 4.317, 9.904], ["Ru", 4.786, 6.233, 10.337], ["Ru", 1.053, 6.746, 10.464], ["Ru", -0.057, 1.884, 10.825], ["Ru", 3.695, 1.436, 11.308], ["Ru", 2.011, 3.395, 11.506], ["Ru", 4.631, 3.856, 11.727], ["Ru", 2.927, 5.915, 12.169], ["Ru", 6.027, 0.002, 12.555], ["Ru", 0.637, 4.946, 12.894], ["Ru", 0.028, 2.456, 13.401], ["Ru", 2.776, 2.803, 13.659], ["Ru", 1.806, 0.362, 13.997], ["Ru", 4.344, 0.87, 14.203], ["Ru", 2.918, 5.259, 14.645], ["Ru", 5.529, 5.732, 14.888], ["Ru", 4.697, 3.264, 15.28], ["Ru", 0.916, 3.773, 15.446], ["Ru", 0.083, 1.322, 15.842], ["Ru", 2.65, 1.8, 16.111], ["Ru", 1.217, 6.179, 16.459], ["Ru", 3.78, 6.675, 16.689], ["Ru", 2.941, 4.217, 17.131], ["Ru", 5.535, 4.702, 17.339], ["Ru", 4.669, 2.237, 17.723], ["Ru", 0.92, 2.705, 17.939], ["Ru", 0.062, 0.249, 18.365], ["Ru", 2.66, 0.724, 18.566], ["Ru", 1.207, 5.119, 18.982], ["Ru", 3.791, 5.611, 19.196], ["Ru", 2.939, 3.144, 19.601], ["Ru", 5.527, 3.624, 19.81], ["Ru", 4.669, 1.159, 20.226], ["Ru", 0.924, 1.645, 20.428], ["Ru", -0.525, 6.044, 20.834], ["Ru", 2.059, 6.525, 21.049], ["Ru", 1.203, 4.057, 21.466], ["Ru", 3.796, 4.539, 21.669]], "upper_crystal": {"fills_the_heights_above_A": 21.879, "vectors_A": [[-6.3328, 0.0, 0.0], [0.5952, -6.8602, 0.0], [1.732, -1.9815, 0.6213]], "atoms_A": [["Ru", 2.658, 0.727, 18.566], ["Ru", 2.938, 3.141, 19.601]]}}, "run_times": ["r²SCAN relaxation between two leads, in our DFT code (106 atoms): 18 s on one H200.", "r²SCAN transmission in our DFT code (156 atoms): 2,211 s on one H200.", "PBEsol transmission in our DFT code (156 atoms): 684 s on one H200.", "LAK transmission in our DFT code (156 atoms): 4,437 s on one H200."]}